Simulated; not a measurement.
{"formula": "ReSbOF9", "space_group": "P2_1/c", "property": "electric field gradients and quadrupole couplings", "method": {"name": "r²SCAN+rVV10", "program": "dft", "known_error": "In our tests on 74 crystals, none a known magnet or with a U, 83 quadrupole couplings lay typically 10% from the measured ones, but small ones can be far off, and in four salts with nearly degenerate d orbitals Fe's Mössbauer splittings were mostly 1.6 to 3 times too large."}, "notes": ["The gradients are for atoms at rest. Vzz is the tensor's principal value of largest size. A coupling is the size of eQVzz/h, for the isotope's tabulated quadrupole moment Q (Stone, IAEA, INDC(NDS)-0833, 2021). A site's number counts its element's sites in the structure's order. The gradients are calculated with harder PAW data than usual, which can change the gradients at elements other than Re by about a tenth.", "Spin–orbit coupling is left out, which can move the gradients at and beside Re and Sb. In our tests it moved some heavy elements' by next to nothing, and Bi's in Bi₂Se₃ by over half.", "The gradients are those of the magnetic state, whose order, uneven filling of the orbitals or slight distortion can give a site a gradient or an asymmetry that the structure's symmetry forbids. Where it makes a site's atoms differ, the largest is given. An NQR line leaves out the hyperfine field of that order, which would split it.", "The remaining notes are on the crystal's structure and ground state.", "Without a U, the gap in r²SCAN+rVV10 of a compound with moments on an open d shell can be several times too narrow.", "With spin–orbit coupling a gap in r²SCAN+rVV10 is usually too narrow, so it needn't be nearer the real one than the gap without.", "The magnetic orders were compared without spin–orbit coupling, which is strong on Re, and can change which is lowest.", "r²SCAN+rVV10 can choose the wrong magnetic order, or give one to a crystal that really has none."], "caution": "Some of these results are doubtful; see the notes after them.", "structure": {"cell": {"a": 5.369, "b": 9.815, "c": 12.208, "beta": 98.66}, "sites": [["Re", "4e", 0.1633, 0.0222, 0.2885], ["Sb", "4e", 0.4878, 0.7398, 0.5033], ["O", "4e", -0.0088, 0.156, 0.2472], ["F", "4e", 0.0569, 0.0851, 0.6464], ["F", "4e", 0.113, 0.589, 0.6667], ["F", "4e", 0.226, 0.6648, 0.0527], ["F", "4e", 0.2266, 0.1806, 0.0517], ["F", "4e", 0.2928, 0.5912, 0.4497], ["F", "4e", 0.2948, 0.091, 0.4424], ["F", "4e", 0.3969, 0.1744, 0.8547], ["F", "4e", 0.4104, 0.6527, 0.8679], ["F", "4e", 0.4812, 0.0621, 0.2559]], "relaxed_in": "r²SCAN+rVV10", "starting_structure": "a calculated one from the Materials Project"}, "values": {"sites": {"Re": {"Vzz_1e21_V_per_m2": 47.9, "asymmetry": 0.86, "Vzz_axis": "towards a neighbouring O", "isotope": "187Re", "quadrupole_coupling_size_MHz": 2246, "highest_NQR_line_MHz": 608}, "Sb": {"Vzz_1e21_V_per_m2": -12.7, "asymmetry": 0.86, "isotope": "121Sb", "quadrupole_coupling_size_MHz": 167, "highest_NQR_line_MHz": 45.1}, "O": {"Vzz_1e21_V_per_m2": 4.1, "asymmetry": 0.81, "isotope": "17O", "quadrupole_coupling_size_MHz": 2.54, "highest_NQR_line_MHz": 0.692}, "F1": {"Vzz_1e21_V_per_m2": 12.4, "asymmetry": 0.25}, "F2": {"Vzz_1e21_V_per_m2": 13.3, "asymmetry": 0.51}, "F3": {"Vzz_1e21_V_per_m2": 17.9, "asymmetry": 0.05}, "F4": {"Vzz_1e21_V_per_m2": 18.1, "asymmetry": 0.05}, "F5": {"Vzz_1e21_V_per_m2": 17.0, "asymmetry": 0.07}, "F6": {"Vzz_1e21_V_per_m2": 14.8, "asymmetry": 0.33}, "F7": {"Vzz_1e21_V_per_m2": 16.9, "asymmetry": 0.09}, "F8": {"Vzz_1e21_V_per_m2": 16.2, "asymmetry": 0.16}, "F9": {"Vzz_1e21_V_per_m2": 12.1, "asymmetry": 0.29}}}, "ground_state": {"method": "r²SCAN+rVV10", "program": "dft", "energy_above_hull_meV_per_atom": 6, "magnetic_order": "antiferromagnetic", "kind_of_order_is_decided_in_this_method": false}, "notes_on_the_results": {"notes": ["By Löwdin's projections, Re's d orbitals hold 4.43 electrons, and dxy + dx²−y² − (dxz + dyz)/2 − dz² is +0.28, with z along the axis of Vzz. These counts move charge from anions to cations, so they compare only between sites with like neighbours, and to about 0.03 electron. A positive imbalance makes Vzz more positive, but uneven p orbitals, which aren't counted, often outweigh it.", "Where the asymmetry is near 1, Vzz's sign and axis say little.", "The remaining notes are on the crystal's structure and ground state.", "The magnetic order is undecided, since the lowest states are too close to rank with confidence.", "The ground state's band edges weren't searched for again with spin–orbit coupling, so its gap with that may be too wide."]}, "run_times": {"this_property": ["r²SCAN+rVV10 single point with electric field gradients (48 atoms, 72 k-points, spin-polarised, 800 eV cutoff): 10 min on 16 vCPUs (Intel Xeon).", "r²SCAN+rVV10 single point (48 atoms, 72 k-points, spin-polarised): 5.4 min on 16 vCPUs (Intel Xeon).", "Together these used 4.2 vCPU-hours."]}}